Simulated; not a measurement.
{"formula": "TiOs", "space_group": "Pm-3m", "property": "relaxed structure and ground state", "method": {"name": "SCAN", "program": "VASP 6.6.1", "in_general": "The crystal is relaxed with density functional theory in VASP, a plane-wave PAW code, using SCAN, a meta-GGA functional, with spin. DFT starts from a learned potential's guess (PET-MAD or PET-OMat) where that lies near the starting structure, and from the starting structure too where the guess goes far. A few collinear magnetic orders are tried wherever a moment survives, and the relaxation keeps the starting symmetry unless such an order lowers it. All this is at 0 K, for perfectly ordered crystals, without zero-point energy, spin–orbit coupling, a Hubbard U or long-range dispersion forces. VASP gives the energies, forces and stresses, and our own optimiser moves the atoms and the cell, with the stress corrected for the finite cutoff."}, "structure": {"cell": {"a": 3.066}, "sites": [["Ti", "1a", 0, 0, 0], ["Os", "1b", 0.5, 0.5, 0.5]], "relaxed_in": "SCAN", "starting_structure": "a measured one from the Crystallography Open Database", "before_relaxation": {"space_group": "Pm-3m", "cell": {"a": 3.08}, "sites": [["Ti", "1a", 0, 0, 0], ["Os", "1b", 0.5, 0.5, 0.5]]}}, "values": {"volume_Å3_per_atom": 14.41, "density_g_per_cm3": 13.72, "formation_energy_eV_per_atom": -0.894, "band_gap_eV": 0.0, "magnetic_order": "none"}, "measured": ["Measured at an unlisted temperature: a = 3.080 Å (Russian Metallurgy, page 147, 1971; COD 1537945). The relaxed volume is 1.4% smaller."], "notes_on_the_results": {"notes": ["Relaxed TiOs: space group Pm-3m, 2 atoms in the primitive cell, 14.41 Å³ per atom, 13.72 g/cm³", "Neighbours: Ti has 8 Os at 2.66 Å and 6 Ti at 3.07 Å. Os has 8 Ti at 2.66 Å and 6 Os at 3.07 Å.", "Formation energy: −0.894 eV per atom, from ω-Ti (space group P6/mmm, ferrimagnetic in SCAN, unlike the real metal; SCAN puts this form 27 meV per atom lower than hcp Ti) and hcp Os (space group P6_3/mmc).", "Magnetism: no moments. No lower state came from starting with parallel spins.", "Band gap (SCAN): none, so it is a metal. Its electrons could fill whole bands, but these overlap the next by at least 1.31 eV. The density of states at the Fermi level, averaged over about 0.1 eV, is 0.16 per eV per atom."]}, "run_times": {"this_calculation": ["VASP, SCAN single point, 3 runs (2 atoms, light settings): from 28 s (256 k-points, spin-polarised) to 33 s (1,372 k-points, spin-polarised) on 4 vCPUs (AMD EPYC), summing to 93 s.", "The learned potential PET-OMat, finite-difference Hessian to precondition DFT's relaxation, 2 runs (2 atoms): 8 to 9 s each on 4 vCPUs (AMD EPYC).", "VASP, SCAN relaxation, 2 runs (2 atoms, 3 steps): 70 s (1,458 k-points) and 1.7 min (3,456 k-points) on 4 vCPUs (AMD EPYC).", "VASP, SCAN single point with band energies (2 atoms, 1,458 k-points, bands at 140 k-points): 68 s on 4 vCPUs (AMD EPYC).", "Together these used 23 vCPU-minutes."]}}